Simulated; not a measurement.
{"material": "amorphous SiO₂/largely crystalline HfO₂ with an oxide layer of 75% Y and 25% Ge", "family": "dipole layers between amorphous silica and largely crystalline hafnia", "design": {"dopant": "Y", "codopant": "Ge", "share": 25}, "added_cations_1e14_per_cm2": {"Ge": 1.81, "Y": 5.44}, "method": "Learned potentials made this structure. NEP89 quenched the two films, and PET-MAD relaxed them, and then, with every mass set to 25 u, melted the middle of the stack at 5000 K, held it at 3200 K for 4.5 ps, cooled it to 1400 K in 9 ps and then to 100 K, and relaxed it. r²SCAN at 500 eV (PAW, Γ point, dipole correction) then relaxed it for up to 12 steps, towards 0.12 eV/Å. Atoms tagged 0 stayed where the potentials put them, and those tagged 2 moved as one body. The undoped stacks' and crystalline oxides' values were calculated beforehand in the DFT code, with the same PAW files. A threshold shift is the vacuum step of a blank, which is the same stack with a layer of HfO₂, less this stack's.", "check_against_measurements": "This method missed its check: for six elements, differences between mean shifts were 0.32 V off, where 0.25 was allowed and predicting no change gives 0.44. That supports a large change's direction, and not its size. The other quantities are unchecked. No measured shift was compared for Ge. Measured with Y alone, in other stacks: −0.14 V for 0.1 nm of its oxide, and −0.22 V for 0.7 nm (Zheng et al., IEEE Transactions on Electron Devices, 2022).", "limits": "There is no silicon channel, gate metal or fixed charge, and the layer was put at the interface by hand. The potentials have no explicit long-range electrostatics. PET-MAD's energies favour large dipoles more than r²SCAN's do, so it probably exaggerates differences between layers. The slab's free faces can set its gap. The melt's height is fixed by an assumed volume for each oxide, which the added thickness mostly repeats.", "note": "This is one small glass. Its step scatters from glass to glass by 0.6 to 1.2 V, depending on the layer, so only the mean of many is a prediction. A state's shares are as the DFT code divides it among the atoms, and another division would give other shares.", "zero_of_the_shifts": "The blank only adds HfO₂ to HfO₂, which should shift nothing, yet its vacuum step lies 0.26 ± 0.05 V from that of the stack with no layer, for an unknown cause. So the zero of these shifts is unsure by about that much, and those from the blank were mostly more negative than the measured ones.", "threshold_shift_of_all_cells_V": {"mean": -0.322, "standard_error": 0.075, "cells": 128, "mean_from_the_stack_with_no_layer": -0.057}, "r2SCAN": {"vacuum_step_hafnia_less_silica_eV": -1.347, "slab_gap_eV": 3.924, "highest_filled_state_shares": {"Si": 0.0, "O": 0.93, "Hf": 0.05, "Y": 0.0, "Ge": 0.01}, "lowest_empty_state_shares": {"Si": 0.01, "O": 0.52, "Hf": 0.28, "Y": 0.02, "Ge": 0.17}, "threshold_shift_V": -0.026, "largest_force_left_eV_per_angstrom": 0.317, "dopants": {"Ge": {"effective_coordination_number": 3.97, "oxygen_bond_angstrom": 1.807, "share_of_its_oxygens_on_Si": 0.0, "share_of_its_oxygens_on_Hf": 1.0}, "Y": {"effective_coordination_number": 4.97, "oxygen_bond_angstrom": 2.235, "share_of_its_oxygens_on_Si": 0.52, "share_of_its_oxygens_on_Hf": 0.61}}, "Si_O_Si_bridges": 41, "oxygens_on_one_Si": 14, "O_O_bonds": 0}, "structure_from_the_learned_potentials": {"cell_angstrom": [10.5, 10.5, 29.0], "elements": "Si Si Si O Si O Si O O O O Si Si Si Si O O Si O Si Si O O Si O Si O O Si O O Si O Si O Si Si O Si Si Si O O O O O O O O Si O O O O Si O O O O O O O O O O O O O O O O O O Hf Hf O O O O O O O O O Hf O O O O O O O O Hf O O O Hf O Hf O O Hf O Hf Hf Hf O O O Hf O O Hf Hf O O Hf O O Hf Hf O O O Hf Hf O O Hf Hf O Hf O O O O Hf Hf O O Hf O O O O O O O Y O Y O O O O Ge O Y O Y O Y Y Ge", "tags": "101111000111011101011101101001101000010001110000010101001001000001010111211112112111222122212111221211221122222222112222112121111211212112121221111111111111111111111", "positions_angstrom": [[3.198, 7.403, 10.912], [4.583, 10.281, 6.059], [5.477, 5.901, 10.942], [10.088, 9.24, 10.168], [6.924, 9.509, 11.047], [8.686, 4.333, 9.878], [7.96, 3.932, 8.444], [3.571, 0.845, 5.301], [2.392, 4.998, 7.563], [9.293, 2.998, 12.487], [5.878, 6.783, 9.639], [7.221, 5.359, 13.397], [2.43, 1.911, 5.818], [4.027, 10.12, 10.738], [5.081, 2.914, 10.448], [3.142, 0.631, 9.817], [4.439, 0.126, 7.662], [9.956, 4.475, 12.648], [9.932, 1.533, 7.317], [9.899, 5.502, 9.958], [7.192, 0.654, 15.205], [4.339, 6.666, 11.847], [4.771, 2.489, 8.839], [9.663, 0.138, 10.914], [6.598, 2.557, 10.985], [3.667, 1.329, 8.463], [2.981, 6.346, 9.723], [2.744, 3.464, 5.39], [8.448, 7.494, 6.616], [1.025, 7.068, 18.591], [8.161, 0.001, 11.749], [3.612, 7.319, 6.346], [0.537, 4.339, 13.827], [7.721, 10.218, 5.877], [0.664, 5.128, 5.697], [2.115, 6.365, 8.394], [6.062, 6.389, 8.084], [7.613, 9.57, 15.214], [2.249, 4.91, 5.938], [8.604, 1.15, 8.171], [9.87, 1.815, 5.713], [4.933, 4.515, 10.374], [7.619, 8.949, 9.686], [9.033, 6.842, 10.295], [9.361, 3.34, 5.376], [0.924, 1.578, 5.248], [7.606, 2.42, 7.986], [9.434, 7.773, 7.893], [8.337, 8.736, 5.575], [9.054, 8.21, 9.438], [4.711, 6.505, 7.224], [4.116, 2.357, 11.611], [7.852, 10.403, 7.49], [6.72, 8.438, 12.186], [9.651, 4.77, 6.119], [9.295, 4.494, 7.692], [0.579, 6.05, 8.963], [6.132, 10.405, 5.532], [3.072, 6.178, 5.29], [9.24, 7.195, 15.294], [4.128, 8.732, 5.76], [7.008, 7.414, 7.309], [8.808, 6.131, 5.785], [6.715, 4.896, 8.074], [2.352, 7.602, 7.355], [3.548, 10.084, 12.278], [8.712, 0.802, 5.134], [1.936, 7.817, 11.754], [2.51, 1.845, 7.445], [9.148, 1.081, 9.686], [6.712, 5.646, 11.906], [0.164, 5.016, 11.309], [8.586, 1.698, 23.793], [0.34, 5.287, 18.399], [5.628, 1.754, 18.392], [9.354, 5.165, 20.108], [3.984, 7.022, 18.409], [8.555, 3.449, 21.838], [2.044, 9.063, 19.789], [1.263, 5.245, 16.507], [0.901, 8.684, 23.866], [9.572, 8.678, 20.205], [3.196, 3.098, 14.743], [8.52, 1.43, 14.56], [4.71, 5.186, 22.323], [8.589, 8.691, 23.802], [8.553, 10.438, 21.846], [9.405, 3.405, 18.009], [5.83, 3.44, 22.026], [3.34, 1.691, 23.805], [8.558, 6.948, 21.837], [4.656, 1.901, 20.217], [0.585, 6.943, 22.037], [2.922, 3.215, 19.807], [1.962, 0.512, 14.124], [6.528, 6.661, 18.874], [3.341, 8.682, 23.793], [7.299, 6.94, 23.419], [6.491, 1.146, 16.599], [9.965, 5.195, 22.324], [6.889, 3.823, 13.74], [4.403, 4.934, 20.131], [7.294, 3.444, 23.419], [3.306, 6.92, 21.845], [5.393, 8.546, 18.508], [2.562, 7.118, 19.791], [9.966, 8.69, 22.336], [3.3, 10.443, 21.848], [3.301, 3.431, 21.839], [3.339, 5.178, 23.799], [9.966, 1.692, 22.331], [0.899, 1.692, 23.861], [0.896, 5.192, 23.857], [7.297, 10.442, 23.427], [1.838, 9.19, 13.251], [5.641, 10.431, 10.684], [0.578, 3.442, 22.04], [2.05, 10.438, 23.436], [6.15, 8.688, 23.85], [0.579, 10.439, 22.053], [8.327, 3.245, 19.711], [5.148, 5.201, 18.355], [6.144, 5.191, 23.848], [9.091, 6.525, 17.956], [8.586, 5.199, 23.79], [8.875, 10.49, 19.563], [7.432, 2.202, 12.741], [2.205, 1.326, 19.764], [2.571, 7.785, 14.551], [2.049, 6.934, 23.429], [8.406, 7.086, 19.682], [1.407, 3.25, 18.301], [4.709, 1.692, 22.328], [7.482, 8.999, 18.679], [6.147, 1.697, 23.852], [6.586, 3.715, 18.662], [4.443, 10.458, 18.474], [4.717, 8.686, 22.326], [2.631, 3.749, 16.422], [5.825, 10.441, 22.042], [9.686, 1.778, 20.247], [2.05, 3.438, 23.427], [5.831, 6.936, 22.028], [0.865, 2.299, 16.086], [8.856, 5.599, 13.183], [4.025, 3.185, 17.985], [6.681, 6.471, 14.453], [4.23, 5.222, 16.447], [9.954, 0.553, 17.953], [7.783, 7.756, 16.604], [0.049, 8.469, 13.52], [8.43, 8.313, 13.531], [1.82, 5.078, 19.875], [7.332, 1.355, 19.405], [0.207, 0.556, 12.033], [4.52, 8.767, 20.307], [3.17, 10.367, 19.926], [6.136, 1.032, 13.939], [3.901, 1.489, 13.51], [5.543, 8.1, 16.546], [0.631, 6.494, 14.749], [3.834, 8.657, 10.111], [4.53, 6.905, 15.092], [0.248, 1.856, 13.999], [0.123, 2.135, 17.65]]}, "structure_after_r2SCAN": {"cell_angstrom": [10.5, 10.5, 29.0], "elements": "Si Si Si O Si O Si O O O O Si Si Si Si O O Si O Si Si O O Si O Si O O Si O O Si O Si O Si Si O Si Si Si O O O O O O O O Si O O O O Si O O O O O O O O O O O O O O O O O O Hf Hf O O O O O O O O O Hf O O O O O O O O Hf O O O Hf O Hf O O Hf O Hf Hf Hf O O O Hf O O Hf Hf O O Hf O O Hf Hf O O O Hf Hf O O Hf Hf O Hf O O O O Hf Hf O O Hf O O O O O O O Y O Y O O O O Ge O Y O Y O Y Y Ge", "tags": "101111000111011101011101101001101000010001110000010101001001000001010111211112112111222122212111221211221122222222112222112121111211212112121221111111111111111111111", "positions_angstrom": [[3.227, 7.433, 10.827], [4.583, 10.281, 6.059], [5.483, 5.907, 10.975], [10.067, 9.244, 10.107], [6.932, 9.5, 11.069], [8.695, 4.304, 9.881], [7.96, 3.932, 8.444], [3.571, 0.845, 5.301], [2.392, 4.998, 7.563], [9.183, 2.915, 12.531], [5.89, 6.756, 9.655], [7.095, 5.327, 13.484], [2.43, 1.911, 5.818], [4.04, 10.14, 10.737], [5.099, 2.911, 10.437], [3.136, 0.63, 9.812], [4.439, 0.126, 7.662], [9.829, 4.393, 12.733], [9.932, 1.533, 7.317], [9.884, 5.49, 10.008], [6.8, 0.724, 15.213], [4.312, 6.701, 11.851], [4.771, 2.489, 8.839], [9.67, 0.136, 10.859], [6.647, 2.585, 10.848], [3.667, 1.329, 8.463], [3.07, 6.351, 9.659], [2.744, 3.464, 5.39], [8.448, 7.494, 6.616], [0.35, 7.152, 18.348], [8.164, 0.058, 11.688], [3.612, 7.319, 6.346], [0.451, 4.257, 13.862], [7.721, 10.218, 5.877], [0.664, 5.128, 5.697], [2.115, 6.365, 8.394], [6.062, 6.389, 8.084], [7.011, 9.646, 15.458], [2.249, 4.91, 5.938], [8.604, 1.15, 8.171], [9.87, 1.815, 5.713], [4.912, 4.511, 10.467], [7.587, 8.92, 9.707], [8.988, 6.819, 10.257], [9.361, 3.34, 5.376], [0.924, 1.578, 5.248], [7.606, 2.42, 7.986], [9.434, 7.773, 7.893], [8.337, 8.736, 5.575], [9.027, 8.191, 9.432], [4.711, 6.505, 7.224], [4.201, 2.294, 11.627], [7.852, 10.403, 7.49], [6.798, 8.54, 12.319], [9.651, 4.77, 6.119], [9.295, 4.494, 7.692], [0.613, 6.019, 9.05], [6.132, 10.405, 5.532], [3.072, 6.178, 5.29], [8.851, 7.613, 15.158], [4.128, 8.732, 5.76], [7.008, 7.414, 7.309], [8.808, 6.131, 5.785], [6.715, 4.896, 8.074], [2.352, 7.602, 7.355], [3.459, 10.074, 12.24], [8.712, 0.802, 5.134], [1.888, 7.855, 11.526], [2.51, 1.845, 7.445], [9.177, 1.113, 9.671], [6.704, 5.729, 11.98], [0.022, 5.045, 11.436], [7.82, 1.728, 23.574], [-0.328, 5.36, 18.217], [4.95, 1.827, 18.195], [8.654, 5.189, 19.919], [3.302, 7.027, 18.194], [7.79, 3.478, 21.619], [1.384, 9.182, 19.505], [0.606, 5.284, 16.361], [0.136, 8.714, 23.647], [8.859, 8.696, 19.998], [2.548, 2.873, 14.614], [8.28, 1.132, 14.463], [3.945, 5.216, 22.104], [7.824, 8.72, 23.583], [7.788, 10.467, 21.627], [8.734, 3.372, 17.805], [5.065, 3.469, 21.807], [2.575, 1.72, 23.586], [7.793, 6.978, 21.618], [3.874, 1.847, 20.001], [-0.18, 6.972, 21.818], [2.201, 3.326, 19.6], [1.838, 0.344, 14.128], [5.841, 6.653, 18.638], [2.576, 8.711, 23.574], [6.534, 6.969, 23.2], [5.98, 1.404, 16.441], [9.2, 5.224, 22.105], [6.741, 3.753, 13.65], [3.722, 4.934, 19.914], [6.529, 3.474, 23.2], [2.541, 6.95, 21.626], [4.704, 8.567, 18.236], [1.874, 7.233, 19.556], [9.2, 8.719, 22.116], [2.535, 10.473, 21.629], [2.536, 3.46, 21.62], [2.574, 5.207, 23.58], [9.201, 1.722, 22.112], [0.134, 1.722, 23.642], [0.131, 5.222, 23.638], [6.532, 10.471, 23.208], [1.603, 9.177, 13.035], [5.655, 10.44, 10.737], [-0.187, 3.472, 21.821], [1.285, 10.467, 23.217], [5.385, 8.717, 23.631], [-0.186, 10.469, 21.834], [7.637, 3.281, 19.483], [4.444, 5.237, 18.127], [5.379, 5.22, 23.629], [8.402, 6.485, 17.764], [7.821, 5.228, 23.57], [8.124, 10.489, 19.36], [7.291, 2.153, 12.654], [1.469, 1.409, 19.424], [2.173, 7.706, 14.333], [1.284, 6.963, 23.21], [7.682, 7.113, 19.468], [0.69, 3.381, 18.17], [3.944, 1.721, 22.109], [6.758, 8.986, 18.514], [5.382, 1.726, 23.633], [5.884, 3.752, 18.481], [3.806, 10.502, 18.193], [3.952, 8.715, 22.107], [1.966, 3.777, 16.205], [5.06, 10.47, 21.823], [8.964, 1.794, 20.036], [1.284, 3.468, 23.208], [5.066, 6.966, 21.809], [0.368, 2.192, 16.081], [8.752, 5.449, 13.434], [3.322, 3.248, 17.782], [6.36, 6.236, 14.602], [3.579, 5.204, 16.172], [9.256, 0.552, 17.794], [7.125, 7.567, 16.325], [-0.196, 8.487, 13.258], [8.355, 9.16, 13.716], [1.142, 5.193, 19.706], [6.6, 1.39, 19.238], [0.238, 0.492, 11.984], [3.826, 8.783, 20.064], [2.504, 10.498, 19.659], [5.912, 1.041, 13.83], [3.719, 1.427, 13.504], [4.886, 8.022, 16.297], [0.132, 6.653, 14.624], [3.935, 8.676, 10.084], [4.083, 6.786, 14.766], [0.304, 1.854, 13.972], [-0.49, 2.114, 17.604]]}, "run_times": ["melt and quench of 2 cells with the learned potential PET-MAD, 64 runs (165 atoms): 2,286 to 6,324 s each on 4 vCPUs (AMD EPYC, Intel Xeon).", "r²SCAN relaxation, 128 runs (165 atoms): 93 to 1,275 s each on 16 vCPUs (AMD EPYC, Intel Xeon).", "HSE06 single point, 4 runs (165 atoms): 415 to 929 s each on 16 vCPUs (AMD EPYC, Intel Xeon)."]}